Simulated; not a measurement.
{"property": "formation energy and charge levels of a defect in a 2D semiconductor or insulator", "host": "monolayer SnO (litharge type)", "formula": "SnO", "defect": "Cu on a site of Sn", "symbol": "Cu_Sn", "series": ["Atoms on a site of Sn, in monolayer SnO, with what is put in changing", "Monolayers with Cu on the site of a cation, with the host changing"], "method": "Plane-wave PAW DFT in our DFT code, on a free-standing monolayer that repeats only in its plane, with no symmetry and no vibrations. r²SCAN+rVV10 made 69 rough relaxations in a cell of 64 sites at one k-point, from different sites, remade bonds, random moves and net spins, and from the lowest neutral shapes among 120 relaxations in a learned potential. The search had no starts from the learned potential PET-MAD. In 3,051 other cases its starts gave a neutral form over 0.1 eV (4% of a typical gap) below the other first starts' in 1.0%, and such a form of another defect in 2.4%. That test covered only neutral states. r²SCAN+rVV10 relaxed the lowest few at each charge in the main cell of 100 sites at Γ, and HSE06, which has no dispersion here, relaxed the lowest few of those, and each charge's shape at the next. r²SCAN+rVV10 also tried HSE06's lowest. rev-vdW-DF2 relaxed only r²SCAN+rVV10's lowest, or failing that HSE06's. Each of these three functionals has its own lattice, which is held. Forces were brought under 0.025 eV/Å. The charges from −2 to +2 were tried. The screened hybrid is a single point on HSE06's structure. It is r²SCAN with a share of exact exchange that follows the sheet's calculated screening, from 21% at short range to 100% at long range. Spin–orbit coupling is only in the values that name it, which are single points with any moment along the normal. Each listed charge's lowest state in the main cell was tested by our DFT code's search for lower electronic states. A charged cell is corrected to a lone defect by our own form of the dielectric-slab correction (after Komsa and others, Phys. Rev. X 4, 031044), with r²SCAN+rVV10's static polarisabilities and the far atoms' potentials.", "lab_check_and_known_error": "This kind missed its lab check for levels, sites and ionisation energies, and passed it for the type of doping. The levels were measured by tunnelling in Mo and W dichalcogenides on substrates, while these sheets are free, and are themselves uncertain by 0.1 to 0.35 eV. With spin–orbit shifts added, HSE06's one-electron levels missed 21 measured depths by 0.30 eV on average (14% of the gap, against a mark of 10%), mostly by being shallower, and ordered 87% of clearly different pairs rightly. Its charge transition levels missed 12 by 0.29 eV (15%), the screened hybrid's by 0.27 (14%), and both ordered only 55% rightly. HSE06 had the measured type of doping in 24 of 26 cases, and the site, shape or spin in 10 of 14, some of them measured on thicker crystals, and two hosts' ionisation energies missed by 3% on average. Before doubtful measurements were set aside those were 25 of 29, 10 of 15 and, for three hosts, 6%. No formation energy was checked against a measurement. In r²SCAN+rVV10, and mostly in Mo and W dichalcogenides, a cell about twice as large moved formation energies and levels by 0.02 eV on average (under 1% of the mean energy or gap), though a shallow carrier's can move by 0.2. In that functional VASP repeated 49 formation energies to 0.02 eV on average (0.7% of their mean size), and 99 levels to under 0.01 eV (0.3% of the gap). In 59 cases from across this kind, a search with three times the starts found an HSE06 state that was over 0.1 eV lower (4% of a typical gap) at 10 of 195 charges, by up to 0.85 eV, though at none in a Mo or W dichalcogenide.", "definitions": "A defect counts as named while its guests stay near their sites and no other atom leaves its own by most of a bond. Other defects of the same atoms, such as swaps, weren't searched in full. Charge transition levels are thermodynamic, between the lowest shapes and spins found at each charge, and include the weakly screened energy of charging a sheet in vacuum. Of the band gaps, only the screened hybrid's and G₀W₀'s have that energy too, so a level just beyond another method's edge (a negative depth) can be inside a free sheet's gap. The screened hybrid's depths can be a few tenths of an eV too large, as its gap is mostly wider than G₀W₀'s and lacks spin–orbit coupling. A substrate or a dielectric would narrow the gap, and make donors and acceptors shallower. A carrier spreads over the cell if its mean weight on the outer half of the atoms is over 60% of that on all. A charge that is only such a carrier isn't counted, and a method that doesn't hold a charge has no value for its levels. A defect that is positive at mid-gap acts as a donor, and one that is negative as an acceptor, while a neutral one may still be a deep trap. There two charges are given where a level lies within 0.1 eV, and a neutral defect's spread carrier counts as given up. The screening length is 2π times the in-plane polarisability. One-electron levels are Kohn–Sham eigenvalues above that method's valence band, aligned by the far atoms with no charge correction. They're among the ten bands on either side of the last filled one, less those that spread over the cell. Without spin or spin–orbit coupling each holds two electrons. HSE06's solid reservoirs have r²SCAN+rVV10's cells, which are scaled to its own minimum unless they hold layers, chains or molecules. In a limit that is rich in one of the host's elements, the monolayer sets the other's, and no further compound is considered. A method in which the monolayer is unstable against its elements has no such limits. Heights count from the bent sheet, and nearest atoms are in Å from the defect's middle, with z along the normal. Moments are Hirshfeld's. A small v is a vacancy.", "notes": ["The defects' structures include a slight distortion of the whole sheet.", "Cu_Sn(+1) is counted, in r²SCAN+rVV10 and the runs that start from it, with a net spin of 0 μB.", "At the charge +2, r²SCAN+rVV10 didn't hold a further hole at the defect.", "In the screened hybrid the charge +1 isn't listed as stable, since it's the lowest only at Fermi levels where the perfect sheet itself traps carriers, or within 0.05 eV of those.", "In HSE06 and the screened hybrid the charge -2 isn't listed as stable, since it's the lowest only at Fermi levels where the perfect sheet itself traps carriers, or within 0.05 eV of those."], "host_values": {"lattice_constants_Å": {"HSE06": [3.778], "r²SCAN+rVV10": [3.755], "rev-vdW-DF2": [3.815]}, "bonds_in_HSE06_Å": {"Sn–O": [2.22]}, "band_gap_eV": {"HSE06": 3.99, "screened hybrid": 5.62, "r²SCAN+rVV10": 3.42, "rev-vdW-DF2": 3.05, "r²SCAN+rVV10 with spin–orbit coupling": 3.41, "G₀W₀ from r²SCAN, on HSE06's structure": 5.5}, "valence_band_from_the_vacuum_eV": {"HSE06": -6.1, "screened hybrid": -7.05, "r²SCAN+rVV10": -5.85, "rev-vdW-DF2": -5.58, "r²SCAN+rVV10 with spin–orbit coupling": -5.86}, "static_screening_length_in_r²SCAN+rVV10_Å": 35.6, "carriers_trapped_by_the_perfect_sheet": {"about": "In the same cells and methods, the sheet with no defect was searched for a pair of holes or of electrons that traps itself, from joined atoms and broken bonds, and in HSE06 for a single carrier, from a few distortions. A positive depth means that they are lower trapped than in the band, and a negative one that the state is metastable. No barrier to trapping was calculated, and none of this was checked against a measurement.", "states": [{"carriers": "an electron", "structure_in_HSE06": "Of the host's atoms, these have drawn apart: O–Sn from 2.22 to 3.40 Å (×2). The sheet bends by 0.2 Å across the cell. The largest moment is 0.62 μB, on Sn.", "transition": "(0/-1)", "below_the_conduction_band_eV": {"HSE06": 0.28, "screened hybrid": 0.99}}, {"carriers": "two electrons", "structure_in_HSE06": "Of the host's atoms, these have drawn together: Sn–Sn from 3.78 to 2.96 Å. Of the host's atoms, these have drawn apart: O–Sn from 2.22 to 3.37 Å (×2) and O–Sn from 2.22 to 3.41 Å (×2). The sheet bends by 0.2 Å across the cell.", "transition": "(0/-2)", "below_the_conduction_band_eV": {"HSE06": 0.14, "screened hybrid": 0.84, "r²SCAN+rVV10": -0.21}}, {"carriers": "a hole", "structure_in_HSE06": "No bond is made or broken. The largest moment is 0.52 μB, on Sn.", "transition": "(+1/0)", "above_the_valence_band_eV": {"HSE06": 0.01, "screened hybrid": 0.78}}, {"carriers": "two holes", "structure_in_HSE06": "One O lies 0.25 Å from the sheet's middle plane, with 1 O at 1.45 Å and 2 Sn at 2.18 and 2.20 Å. A site of O is empty, and around it Sn–Sn is 3.74, 3.85, 3.89, 4.02, 4.16 and 4.33 Å, against 3.54 and 3.78 Å in the perfect sheet. Of the host's atoms, these have drawn apart: O–Sn from 2.22 to 2.68 Å and O–Sn from 2.22 to 2.90 Å. The sheet bends by 0.3 Å across the cell.", "transition": "(+2/0)", "above_the_valence_band_eV": {"HSE06": -1.02, "screened hybrid": -0.39, "r²SCAN+rVV10": -1.55}}]}, "formation_energy_eV_per_formula_unit": {"HSE06": -2.35, "r²SCAN+rVV10": -2.63, "rev-vdW-DF2": -2.62}}, "formation_energy_when_neutral_eV": {"from fcc Cu and α-Sn": {"HSE06": 1.06, "r²SCAN+rVV10": 1.54, "rev-vdW-DF2": 1.76}, "on the two limits": "They are lower bounds, since a guest's own compounds with the host's elements may form first, which can raise them by several eV.", "Sn-rich, with Cu from fcc Cu": {"HSE06": 1.06, "r²SCAN+rVV10": 1.54, "rev-vdW-DF2": 1.76}, "O-rich, with Cu from fcc Cu": {"HSE06": -1.29, "r²SCAN+rVV10": -1.09, "rev-vdW-DF2": -0.86}}, "charge_with_the_Fermi_level_at_mid_gap": {"HSE06": "0", "screened hybrid": "0", "r²SCAN+rVV10": "0", "rev-vdW-DF2": "0"}, "charges_stable_within_the_gap": {"HSE06": [0, -1], "screened hybrid": [0, -1]}, "charge_transition_levels": [{"transition": "(+1/0)", "from_the_vacuum_eV": {"HSE06": -6.13, "screened hybrid": -6.28, "r²SCAN+rVV10": -6.09, "rev-vdW-DF2": -5.65, "r²SCAN+rVV10 with spin–orbit coupling": -6.1}, "above_the_valence_band_eV": {"HSE06": -0.03, "screened hybrid": 0.78, "r²SCAN+rVV10": -0.23, "rev-vdW-DF2": -0.07, "r²SCAN+rVV10 with spin–orbit coupling": -0.24}, "below_the_conduction_band_eV": {"HSE06": 4.02, "screened hybrid": 4.84, "r²SCAN+rVV10": 3.65, "rev-vdW-DF2": 3.12, "r²SCAN+rVV10 with spin–orbit coupling": 3.64}, "notes_on_the_results": {"caution": ["In HSE06 and the screened hybrid the perfect sheet's own level for trapped holes is deeper than this one or within 0.2 eV of it, so in this step the defect holds them little better, if at all. At the charge +1, r²SCAN+rVV10 has another shape or spin than HSE06, and rev-vdW-DF2 starts from that."]}}, {"transition": "(0/-1)", "from_the_vacuum_eV": {"HSE06": -3.63, "screened hybrid": -3.66, "r²SCAN+rVV10": -3.69, "rev-vdW-DF2": -3.83, "r²SCAN+rVV10 with spin–orbit coupling": -3.71}, "above_the_valence_band_eV": {"HSE06": 2.47, "screened hybrid": 3.4, "r²SCAN+rVV10": 2.16, "rev-vdW-DF2": 1.75, "r²SCAN+rVV10 with spin–orbit coupling": 2.16}, "below_the_conduction_band_eV": {"HSE06": 1.52, "screened hybrid": 2.22, "r²SCAN+rVV10": 1.26, "rev-vdW-DF2": 1.3, "r²SCAN+rVV10 with spin–orbit coupling": 1.25}}, {"transition": "(-1/-2)", "from_the_vacuum_eV": {"HSE06": -2.14, "screened hybrid": -2.24, "r²SCAN+rVV10": -2.16, "rev-vdW-DF2": -2.12, "r²SCAN+rVV10 with spin–orbit coupling": -2.19}, "above_the_valence_band_eV": {"HSE06": 3.96, "screened hybrid": 4.81, "r²SCAN+rVV10": 3.69, "rev-vdW-DF2": 3.46, "r²SCAN+rVV10 with spin–orbit coupling": 3.67}, "below_the_conduction_band_eV": {"HSE06": 0.03, "screened hybrid": 0.81, "r²SCAN+rVV10": -0.28, "rev-vdW-DF2": -0.42, "r²SCAN+rVV10 with spin–orbit coupling": -0.27}, "notes_on_the_results": {"caution": ["In HSE06 and the screened hybrid the perfect sheet's own level for trapped electrons is deeper than this one or within 0.2 eV of it, so in this step the defect holds them little better, if at all."]}}], "agreement_of_the_methods": "HSE06, r²SCAN+rVV10 and rev-vdW-DF2 agree on the sign of the formation energy from the elements, and span 0.70 eV, or 40% of the largest. HSE06, screened hybrid, r²SCAN+rVV10 and rev-vdW-DF2 agree on its charge at mid-gap. From the vacuum, the 4 functionals' (+1/0) levels span 0.63 eV, or 16% of HSE06's gap. From the vacuum, the 4 functionals' (0/-1) levels span 0.20 eV, or 5% of HSE06's gap. From the vacuum, the 4 functionals' (-1/-2) levels span 0.12 eV, or 3% of HSE06's gap.", "states": [{"charge": 1, "method": "HSE06", "net_spin_μB": 2, "structure": "One Cu lies 1.05 Å inwards and 0.23 Å sideways from a site of Sn, with 4 O at 1.92 (×2) and 1.96 (×2) Å and 4 Sn at 3.00, 3.09 and 3.15 (×2) Å. The sheet bends by 0.2 Å across the cell.", "largest_moments_μB": ["Cu 0.70", "Sn 0.53", "O 0.14", "O 0.14", "O 0.09", "O 0.09", "O 0.08"], "Bader_charges_e": ["Cu +1.19"], "one_electron_levels_in_the_gap_eV": {"HSE06": ["3.84: up, empty, 62% on Sn, 32% on O, 7% on Cu", "1.04: down, empty, 64% on Sn, 36% on O", "2.76: down, empty, 62% on Cu, 29% on O, 9% on Sn", "3.90: down, empty, 65% on Sn, 31% on O, 5% on Cu"], "r²SCAN+rVV10 with spin–orbit coupling": ["0.46 (×2): empty", "3.31 (×2): empty"]}, "charge_correction_eV": 0.77, "nearest_atoms": ["Cu -0.09 -0.08 -0.05", "O -0.12 1.82 -0.27", "O 1.82 -0.10 -0.27", "O -0.13 -2.01 -0.34", "O -2.02 -0.14 -0.34", "Sn -2.09 -2.09 -1.01", "Sn 1.89 1.89 -1.38", "Sn 2.09 -1.91 -1.40", "Sn -1.92 2.09 -1.40"], "next_states_found": [{"higher_by_eV": {"HSE06": 0.34}, "net_spin_μB": 0, "structure": "One Cu lies 1.17 Å inwards and 0.25 Å sideways from a site of Sn, with 4 O at 1.81 Å and 4 Sn at 3.07 (×2) and 3.09 (×2) Å. The sheet bends by 0.3 Å across the cell."}]}, {"charge": 0, "method": "HSE06", "net_spin_μB": 1, "structure": "One Cu lies 1.01 Å inwards and 0.21 Å sideways from a site of Sn, with 4 O at 1.94 Å and 4 Sn at 3.09 Å. The sheet bends by 0.2 Å across the cell.", "largest_moments_μB": ["Cu 0.69", "O 0.07", "O 0.07", "O 0.06", "O 0.06"], "Bader_charges_e": ["Cu +1.19"], "one_electron_levels_in_the_gap_eV": {"HSE06": ["3.92: up, empty, 64% on Sn, 30% on O, 6% on Cu", "2.97: down, empty, 61% on Cu, 28% on O, 11% on Sn", "3.95: down, empty, 65% on Sn, 30% on O, 5% on Cu"], "r²SCAN+rVV10 with spin–orbit coupling": ["0.01: filled", "1.66: empty", "3.36: empty", "3.39: empty"]}, "nearest_atoms": ["Cu -0.08 -0.07 -0.05", "O 1.84 -0.07 -0.25", "O -0.07 1.84 -0.25", "O -0.08 -1.98 -0.38", "O -1.98 -0.07 -0.39", "Sn 1.90 1.89 -1.36", "Sn -2.05 -2.05 -1.37", "Sn 2.01 -1.93 -1.37", "Sn -1.93 2.01 -1.37"]}, {"charge": -1, "method": "HSE06", "net_spin_μB": 0, "structure": "One Cu lies 0.61 Å inwards and 0.17 Å sideways from a site of Sn, with 3 O at 1.97 (×2) and 2.28 Å and 4 Sn at 3.20 Å. From it, that site's other neighbours are 1 O at 2.39 Å. The sheet bends by 0.2 Å across the cell.", "Bader_charges_e": ["Cu +0.67"], "one_electron_levels_in_the_gap_eV": {"HSE06": ["0.01: filled, 59% on Sn, 40% on O", "0.12 (×2): filled, 50% on Sn, 33% on O, 17% on Cu", "0.17 (×2): filled, 53% on Sn, 36% on O, 10% on Cu", "0.80: filled, 71% on Cu, 24% on O"], "r²SCAN+rVV10 with spin–orbit coupling": ["0.03 (×4): filled", "0.15 (×2): filled", "0.31 (×2): filled", "0.51 (×2): filled", "0.65 (×2): filled", "0.77 (×2): filled", "1.46 (×2): filled"]}, "charge_correction_eV": 0.72, "nearest_atoms": ["Cu 0.00 0.00 0.39", "O 1.92 0.00 -0.06", "O -1.92 0.00 -0.06", "O 0.00 2.15 -0.36", "O 0.00 -2.11 -0.75", "Sn 1.94 1.93 -1.26", "Sn -1.93 1.93 -1.26", "Sn 2.03 -1.75 -1.36", "Sn -2.03 -1.76 -1.36"], "next_states_found": [{"higher_by_eV": {"HSE06": 0.03}, "net_spin_μB": 0, "structure": "One Cu lies 0.67 Å inwards and 0.21 Å sideways from a site of Sn, with 4 O at 2.10 (×2), 2.12 and 2.14 Å and 4 Sn at 3.15 and 3.17 (×3) Å."}, {"higher_by_eV": {"HSE06": 0.17}, "net_spin_μB": 0, "structure": "One O lies 0.89 Å along the normal and 0.83 Å sideways from a site of O, with 1 Cu at 1.80 Å and 2 Sn at 2.09 and 2.12 Å. From it, that site's other neighbours are 1 Sn at 3.53 Å. One Cu lies 0.51 Å inwards and 0.73 Å sideways from a site of Sn, with 2 O at 1.80 and 1.83 Å and 2 Sn at 2.69 and 3.05 Å. From it, that site's other neighbours are 2 O at 3.04 and 3.08 Å. Those two sites are 2.22 Å apart. The sheet bends by 0.2 Å across the cell."}]}, {"charge": -2, "method": "HSE06", "net_spin_μB": 1, "structure": "One O lies 0.82 Å along the normal and 0.72 Å sideways from a site of O, with 1 Cu at 1.82 Å and 2 Sn at 2.08 Å. From it, that site's other neighbours are 1 Sn at 3.50 Å. One O lies 0.82 Å along the normal and 0.72 Å sideways from a site of O, with 1 Cu at 1.82 Å and 2 Sn at 2.08 Å. From it, that site's other neighbours are 1 Sn at 3.50 Å. One Cu lies 0.34 Å inwards and 0.80 Å sideways from a site of Sn, with 2 O at 1.82 Å and 3 Sn at 2.97 and 3.17 (×2) Å. From it, that site's other neighbours are 2 O at 3.24 Å.", "largest_moments_μB": ["Sn 0.52", "Cu 0.14"], "Bader_charges_e": ["O -1.29", "O -1.29", "Cu +0.58"], "one_electron_levels_in_the_gap_eV": {"HSE06": ["0.02 (×2): up, filled, 61% on Sn, 38% on O", "0.06: up, filled, 61% on Sn, 38% on O", "0.10: up, filled, 61% on Sn, 39% on O", "0.24: up, filled, 58% on Sn, 40% on O", "0.28: up, filled, 54% on Sn, 39% on O, 6% on Cu", "2.22: up, filled, 68% on Sn, 18% on O, 14% on Cu", "3.86: up, empty, 73% on Sn, 27% on O", "0.02: down, filled, 60% on Sn, 38% on O", "0.06: down, filled, 61% on Sn, 38% on O", "0.10 (×2): down, filled, 46% on Sn, 30% on O, 24% on Cu", "0.27: down, filled, 53% on Sn, 39% on O, 8% on Cu", "0.31: down, filled, 53% on Sn, 39% on O, 7% on Cu", "3.51: down, empty, 69% on Sn, 20% on O, 11% on Cu", "3.96: down, empty, 73% on Sn, 27% on O"], "r²SCAN+rVV10 with spin–orbit coupling": ["0.02: filled", "0.08 (×3): filled", "0.12 (×3): filled", "0.23: filled", "0.32: filled", "0.36: filled", "0.40: filled", "0.46: filled", "0.54: filled", "0.58: filled", "2.18: filled", "3.01: empty", "3.29: empty", "3.38: empty"]}, "charge_correction_eV": 2.9, "nearest_atoms": ["O 1.14 1.44 0.78", "O -1.44 -1.14 0.78", "Cu -0.15 0.15 0.75", "Sn 1.04 2.51 -0.99", "Sn -2.52 -1.05 -0.99", "Sn -0.82 -3.06 1.30", "Sn 3.06 0.82 1.30", "O 0.90 -2.89 -0.14", "O 2.89 -0.90 -0.14", "Sn 1.23 -1.23 -1.49", "O 3.41 2.56 0.10", "O -2.56 -3.40 0.10", "O -3.05 0.93 -0.45", "O -0.94 3.05 -0.45", "O 1.32 4.42 0.07", "O -4.42 -1.32 0.07"], "next_states_found": [{"higher_by_eV": {"HSE06": 0.53}, "net_spin_μB": 1, "structure": "One O lies 0.83 Å along the normal and 0.58 Å sideways from a site of O, with 3 Sn at 2.12 (×2) and 2.15 Å. One Cu lies 0.36 Å inwards and 0.57 Å sideways from a site of Sn, with 3 O at 2.17 (×2) and 2.37 Å and 1 Sn at 2.73 Å. Those two sites are 2.22 Å apart. Of the host's atoms, these have drawn apart: O–Sn from 2.22 to 3.04 Å. The sheet bends by 0.2 Å across the cell."}]}], "lowest_neutral_shapes_of_the_search": [{"method": "r²SCAN+rVV10, roughly, in the small cell", "above_the_lowest_eV": 0.0, "net_spin_μB": 1, "structure": "One Cu lies 1.02 Å inwards and 0.13 Å sideways from a site of Sn, with 4 O at 1.92 Å and 4 Sn at 3.06 (×2) and 3.08 (×2) Å."}, {"method": "r²SCAN+rVV10, roughly, in the small cell", "above_the_lowest_eV": 1.54, "net_spin_μB": 1, "structure": "One O lies 0.89 Å along the normal and 0.80 Å sideways from a site of O, with 1 Cu at 1.79 Å and 2 Sn at 2.10 and 2.15 Å. From it, that site's other neighbours are 4 O at 2.58, 2.78, 3.05 and 3.55 Å and 1 Sn at 3.50 Å. One Cu lies 0.57 Å inwards and 0.78 Å sideways from a site of Sn, with 2 O at 1.79 and 1.81 Å and 2 Sn at 2.65 and 3.02 Å. From it, that site's other neighbours are 2 O at 2.99 Å. Those two sites are 2.21 Å apart. The sheet bends by 0.2 Å across the cell."}], "run_times": ["r²SCAN+rVV10 single point in our DFT code (64 atoms): 26 s on 4 vCPUs (AMD EPYC).", "r²SCAN+rVV10 rough relaxations of the search, up to eight in turn, in our DFT code, 17 runs (64 atoms): 100 to 2,869 s each on 4 vCPUs (AMD EPYC 9755).", "relaxations with a learned potential, and not DFT (64 atoms): 9 s on one shared H100.", "r²SCAN+rVV10 single point in our DFT code, 6 runs (100 atoms): 32 to 160 s each on 16 vCPUs (AMD EPYC, AMD EPYC 9755).", "r²SCAN+rVV10 relaxation in our DFT code, 8 runs (100 atoms): 146 to 604 s each on 16 vCPUs (AMD EPYC 9755).", "HSE06 single point in our DFT code (100 atoms): 16 s on one H200.", "HSE06 relaxation in our DFT code, 13 runs (100 atoms): 15 to 96 s each on one H100.", "HSE06 search for a lower electronic state in our DFT code, 5 runs (100 atoms): 34 to 57 s each on one H100.", "r²SCAN+rVV10 search for a lower electronic state in our DFT code, 4 runs (100 atoms): 293 to 581 s each on 16 vCPUs (AMD EPYC 9755).", "screened hybrid single point in our DFT code (100 atoms): 31 s on one H200.", "screened hybrid single point with a search for a lower electronic state in our DFT code, 4 runs (100 atoms): 62 to 124 s each on one H100.", "rev-vdW-DF2 single point in our DFT code (100 atoms): 28 s on 16 vCPUs (AMD EPYC).", "rev-vdW-DF2 relaxation with a search for a lower electronic state in our DFT code, 4 runs (100 atoms): 154 to 441 s each on 16 vCPUs (AMD EPYC 9755, AMD EPYC 9845).", "r²SCAN+rVV10 spin–orbit single point in our DFT code (100 atoms): 14 s on one H100.", "r²SCAN+rVV10 spin–orbit single point with a search for a lower electronic state in our DFT code, 4 runs (100 atoms): 18 to 28 s each on one H100."]}